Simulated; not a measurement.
{"formula": "ZnSe", "space_group": "R3m", "property": "electric field gradients and quadrupole couplings", "method": {"name": "r²SCAN", "program": "dft", "known_error": "In our tests on 74 crystals, 83 quadrupole couplings of various elements lay typically 10% from the measured ones, and within 25% four times in five, though small ones can be far off."}, "notes": ["The gradients are for atoms at rest. Vzz is the tensor's principal value of largest size. A coupling is the size of eQVzz/h, for the isotope's tabulated quadrupole moment Q (Stone, IAEA, INDC(NDS)-0833, 2021). A site's number counts its element's sites in the structure's order.", "The remaining notes are on the crystal's structure and ground state.", "The gap in r²SCAN is typically 20 to 30% too narrow, by our tests."], "structure": {"cell": {"a": 4.003, "c": 39.346}, "sites": [["Zn", "3a", 0, 0, 0], ["Zn", "3a", 0, 0, 0.1668], ["Zn", "3a", 0, 0, 0.4166], ["Zn", "3a", 0, 0, 0.5835], ["Se", "3a", 0, 0, 0.0624], ["Se", "3a", 0, 0, 0.2293], ["Se", "3a", 0, 0, 0.4791], ["Se", "3a", 0, 0, 0.6459]], "relaxed_in": "r²SCAN", "starting_structure": "a calculated one from the Alexandria database"}, "values": {"sites": {"Zn1": {"Vzz_1e21_V_per_m2": 0.042, "asymmetry": 0.0, "Vzz_axis": "along c (towards a neighbouring Se)", "isotope": "67Zn", "quadrupole_coupling_size_MHz": 0.123, "highest_NQR_line_MHz": 0.037}, "Zn2": {"Vzz_1e21_V_per_m2": 0.0}, "Zn3": {"Vzz_1e21_V_per_m2": 0.0}, "Zn4": {"Vzz_1e21_V_per_m2": 0.051, "asymmetry": 0.0, "Vzz_axis": "along c (towards a neighbouring Se)", "isotope": "67Zn", "quadrupole_coupling_size_MHz": 0.151, "highest_NQR_line_MHz": 0.045}, "Se1": {"Vzz_1e21_V_per_m2": 0.22, "asymmetry": 0.0}, "Se2": {"Vzz_1e21_V_per_m2": 0.51, "asymmetry": 0.0}, "Se3": {"Vzz_1e21_V_per_m2": 0.66, "asymmetry": 0.0}, "Se4": {"Vzz_1e21_V_per_m2": 0.08, "asymmetry": 0.0}}}, "ground_state": {"method": "r²SCAN", "program": "dft", "energy_above_hull_meV_per_atom": 0, "magnetic_order": "none"}, "notes_on_the_results": {"notes": ["At Zn2 and Zn3, Vzz is under 0.005 in size, and is counted as zero."]}, "run_times": {"this_property": ["r²SCAN single point with electric field gradients (8 atoms, 256 k-points): 19 s on 4 vCPUs (AMD EPYC)."]}}